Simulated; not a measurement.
{"material": "amorphous As₅₀Ga₁₇Se₃₃", "nominal_atomic_percent": {"As": 50.0, "Ga": 17.0, "Se": 33.0}, "how_its_cells_were_made": "A learned potential (a NEP) cooled 6 melts of about 100 atoms (starting temperature 1200 K) at 0.7 K/ps, under 0.3 GPa, and another, PET-MAD, annealed them. VASP, in r²SCAN+rVV10 without spin, then relaxed each glass's atoms and volume at 0 K. The melts were cooled under a load, which was chosen to bring six trial glasses near their measured densities. So fast a quench leaves more disorder than a real glass has, and the composition may really crystallise or unmix.", "cell": "Number 1 of 6. One cell's values scatter about the glass's.", "atoms_in_the_cell": {"As": 49, "Ga": 17, "Se": 32}, "structure": {"method": "A learned potential's quench, last relaxed in r²SCAN+rVV10 by our DFT code.", "cubic_cell_side_angstrom": 13.735, "positions_angstrom": {"As": [[8.9, 1.68, 5.25], [9.86, 10.43, 10.56], [1.83, 11.74, 1.03], [6.56, 0.07, 8.5], [11.78, 9.77, 1.73], [7.18, 12.28, 4.7], [5.85, 11.2, 1.28], [3.49, 6.16, 0.94], [0.22, 11.1, 2.81], [1.84, 8.66, 2.66], [0.19, 6.82, 2.63], [6.47, 9.53, 12.15], [8.18, 10.74, 2.19], [6.94, 8.91, 3.31], [9.55, 12.92, 10.71], [0.17, 11.88, 12.96], [9.26, 4.11, 5.01], [11.56, 8.86, 6.52], [6.52, 10.03, 5.45], [4.63, 8.56, 10.78], [9.93, 12.33, 7.54], [5.15, 9.75, 8.72], [6.71, 11.56, 9.5], [6.59, 7.92, 9.43], [3.95, 7.37, 3.02], [12.32, 13.44, 0.3], [0.44, 7.16, 8.58], [5.87, 11.92, 12.53], [12.18, 10.25, 9.74], [8.65, 10.43, 8.41], [4.27, 0.77, 9.33], [3.04, 5.82, 4.73], [12.14, 3.95, 6.29], [2.86, 13.59, 7.48], [11.82, 7.93, 8.83], [0.16, 8.8, 5.58], [12.11, 11.16, 7.42], [11.76, 12.14, 2.33], [0.59, 6.31, 5.05], [13.07, 9.6, 13.34], [9.87, 1.22, 2.98], [1.79, 9.32, 0.26], [1.6, 4.91, 1.88], [11.1, 1.63, 6.44], [12.12, 1.12, 4.27], [5.57, 13.31, 6.28], [1.18, 9.37, 7.74], [10.37, 3.69, 2.86], [12.69, 3.47, 3.89]], "Ga": [[9.93, 7.08, 1.29], [7.97, 3.87, 9.89], [1.1, 4.88, 11.29], [1.41, 1.83, 13.38], [9.81, 5.22, 12.52], [3.45, 9.22, 6.87], [7.23, 4.28, 1.83], [11.24, 2.21, 10.56], [0.23, 2.98, 7.71], [0.56, 0.4, 5.07], [3.28, 1.85, 6.06], [8.47, 1.6, 13.19], [8.34, 7.23, 4.39], [4.16, 3.25, 9.15], [3.2, 0.04, 11.47], [6.29, 6.4, 7.57], [4.81, 3.16, 12.76]], "Se": [[7.49, 1.9, 1.64], [6.27, 4.0, 8.11], [3.55, 11.5, 11.89], [1.12, 1.13, 11.13], [8.99, 13.0, 13.09], [4.79, 4.1, 1.28], [4.16, 10.46, 4.99], [8.42, 7.02, 6.75], [1.08, 11.84, 4.89], [3.65, 4.56, 11.13], [13.02, 3.91, 9.85], [10.53, 2.89, 12.85], [0.33, 0.84, 1.53], [8.96, 5.91, 10.45], [11.85, 13.62, 10.61], [4.0, 6.84, 6.76], [5.55, 1.75, 5.35], [3.8, 1.15, 13.58], [7.1, 4.99, 4.12], [7.95, 5.95, 0.32], [6.78, 2.38, 11.56], [9.48, 2.31, 8.97], [2.53, 3.81, 7.45], [9.54, 12.02, 5.18], [1.05, 7.23, 10.91], [5.33, 8.99, 0.49], [0.48, 4.11, 13.54], [0.45, 0.51, 7.67], [1.93, 2.11, 4.16], [9.47, 9.44, 0.55], [11.55, 6.55, 13.38], [10.53, 6.88, 3.56]]}}, "density": {"method": "The volume that VASP's r²SCAN+rVV10 gave after the learned potential's quench.", "known_error": "It was about 4% under the measured density in 32 chalcogenide glasses and films.", "g_per_cm3": 4.73}, "thermal_conductivity": {"method": "Calculated by the harmonic theory of Allen and Feldman, in r²SCAN+rVV10 without spin, by our plane-wave PAW DFT code. That relaxed the cell's atoms again at its volume, to 0.003 eV/Å, and found its force constants by perturbation theory, at 420 eV and Γ. They were interpolated to 4×4×4 wavevectors, with the long-ranged forces of the Born charges. A mode's diffusivity sums its couplings to the others by the heat flux, and we gave that sum's delta function a Gaussian's standard deviation of 0.48 meV, which is four spacings of the lower half of the modes. The modes have Bose–Einstein statistics, and the structure is frozen at every temperature. Anharmonicity, the long free paths of sound waves, any electrons' heat and a film's interfaces are left out.", "known_error": "It usually reads low, and it failed its check on changes. For about 35 chalcogenide glasses and films at room temperature, it gave a median of about 0.75 of the measured value, and 0.6 to 1.15 for eight in ten. Most bulk selenides read about 0.7, as did Ge₂Sb₂Te₅, the best-measured film, while one laboratory's films and two Te-rich glasses mostly read high. It followed the changes among bulk Ge–Ga–Se glasses, but among like tellurides it did worse than assuming none. Other temperatures are unchecked, and many such glasses soften or crystallise below 600 K.", "at_300_k_w_per_m_k": 0.192, "along_x_y_and_z_at_300_k_w_per_m_k": [0.213, 0.173, 0.189], "by_temperature_w_per_m_k": {"100 K": 0.168, "150 K": 0.181, "200 K": 0.187, "250 K": 0.19, "300 K": 0.192, "400 K": 0.194, "500 K": 0.195, "600 K": 0.195}}, "dielectric_response": {"method": "Perturbation theory in r²SCAN+rVV10 by our DFT code, on one shifted k-point, with the ions' part from the harmonic modes at Γ. One soft mode can dominate that part in a cell.", "known_error": "These weren't checked against measurements, and defect levels in a quenched cell's gap can inflate them. In 99 chalcogenide cells the electronic constant was a median 6% above that of a method in VASP, and the static one 9%. In this cell, the program warned that the k-points may be too few for this response.", "electronic_dielectric_constant": 9.66, "static_dielectric_constant": 13.6, "mean_born_charges_e": {"As": 0.29, "Ga": 2.61, "Se": -1.83}}, "run_times": ["r²SCAN+rVV10 relaxation, perturbation theory with a field and Allen–Feldman sums in our DFT code (98 atoms): 3,399 s on 16 vCPUs (AMD EPYC)."]}